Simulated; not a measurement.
{"formula": "Yb2GeSe4", "space_group": "P2_1/m", "property": "surface energy and work function", "of": {"face": "(1 0 -2)", "termination": "Se, with half a plane of Yb at 0.47 Å, half a plane of Yb at 1.33 Å, Se at 1.62 Å and Ge at 2.32 Å beneath it as cut"}, "method": {"name": "r²SCAN+rVV10 on a slab", "program": "dft", "known_error": "In our r²SCAN tests on four faces of Fe and Ni, work functions were 0.25 to 1.0 eV too low, and Fe's mean surface energy matched measurement; other magnets' are untested."}, "notes": ["The slab was started in the crystal's magnetic order, and no other was tried at the face.", "Its f electrons can settle in other orbitals than the crystal's, which isn't checked directly. In our tests that moved a metal's surface energy by about 0.1 J/m², and made an oxide's far too high.", "The surface stress is rough: in our test on one face of a metal, it went from 0.8 to 1.9 N/m with the mesh and the thickness.", "The cut isn't flat, but goes round some atoms.", "The cut breaks 13.0 Yb–Se (2.90 to 3.03 Å) bonds per nm², for the two new faces together.", "The slab is bare and stoichiometric. A learned potential (PET-OMat) chose its cut and starting positions, from which r²SCAN+rVV10 relaxed it, with its middle held. A reconstruction may have been missed, and no other thickness was tried.", "The values leave out spin–orbit coupling.", "The remaining notes are on the crystal's structure and ground state.", "A real form can lie above another if it is made at high pressure or temperature. DFT can also misrank two forms, as r²SCAN puts rutile above anatase, and hcp Co above bcc.", "r²SCAN binds trivalent Yb too weakly, by about 0.6 eV for each Yb atom beyond its usual error, and divalent YbCl₂ by 0.4, in our tests against measurement."], "caution": "Some of these results are doubtful; see the notes after them.", "structure": {"cell": {"a": 6.727, "b": 6.869, "c": 7.846, "beta": 106.76}, "sites": [["Yb", "2e", 0.2403, 0.25, 0.0635], ["Yb", "2e", 0.2203, 0.25, 0.5512], ["Ge", "2e", 0.7483, 0.25, 0.1854], ["Se", "2e", 0.5725, 0.25, 0.4076], ["Se", "2e", 0.5642, 0.25, 0.8768], ["Se", "4f", -0.0028, 0.5062, 0.246]], "relaxed_in": "r²SCAN+rVV10", "starting_structure": "a calculated one from the Materials Project", "slab": {"atoms": 42, "thickness_A": 11.2, "surface_cell": {"a": 6.87, "b": 13.48, "gamma": 90.0}}}, "values": {"surface_energy_J_per_m2": null, "work_function_eV": 4.33, "tensile_surface_stress_averaged_over_directions_N_per_m": 1.3, "outer_atoms_move_out_from_slab_middle_A": {"Se": 0.01}}, "ground_state": {"method": "r²SCAN+rVV10", "program": "dft", "energy_above_hull_meV_per_atom": 135, "magnetic_order": "ferromagnetic", "kind_of_order_is_decided_in_this_method": false}, "notes_on_the_results": {"notes": ["Relaxed in a learned potential, the crystal would itself distort in this face's cell. That may have lowered the surface energy by up to 0.74 J/m², so it isn't given as a value. The slab's free planes may have distorted too, so its other values are less sure.", "Relaxing moves Se atoms by up to 2.0 Å, so the values are of a face that has rearranged, and may no longer end as it was cut.", "Another cut of this face, which the learned potential puts about as low or lower, wasn't calculated to the end or failed a check.", "The remaining notes are on the crystal's structure and ground state.", "Another structure of this formula, one built by analogy with a form of Sr₂GeSe₄, in space group Ama2, lies 45 meV per atom below the crystal.", "The magnetic order is undecided, since no order with opposed spins was tried. DFT often gives a metal weak moments that the real one lacks, so this one's may not be real.", "r²SCAN puts ytterbium's filled 4f states too high, which often closes a gap, and then makes its magnetic order unreliable. In that functional the crystal's electrons nearly fill whole bands, so the real one may well be a semiconductor.", "Its moment on Yb probably comes from its 4f states lying too high, since divalent Yb has none."]}, "run_times": {"this_property": ["The learned potential PET-OMat, first guess at the structure, which DFT may not use (14 atoms): 12 s on 4 vCPUs (AMD EPYC).", "The learned potential PET-OMat, screening and relaxations of candidate slabs, 3 runs (at most 96 atoms): from 1.7 min (1 face) to 9.9 min (15 faces) on 16 vCPUs, summing to 14 min.", "r²SCAN+rVV10 relaxation in a fixed cell, with its SCF unconverged, 2 runs (56 atoms, 18 k-points, spin-polarised, cell with vacuum): 32 to 49 min each on 32 vCPUs (AMD EPYC).", "r²SCAN+rVV10 relaxation in a fixed cell, with its SCF unconverged, 2 runs (42 atoms, 18 k-points, spin-polarised, cell with vacuum): 17 to 60 min each on 16 vCPUs.", "r²SCAN+rVV10 relaxation in a fixed cell, out of memory, 2 runs (18 k-points, spin-polarised, cell with vacuum): 3 s (42 atoms) and 4 s (56 atoms) on 32 vCPUs (Intel Xeon).", "r²SCAN+rVV10 relaxation in a fixed cell, 3 runs (spin-polarised, cell with vacuum): from 2.5 min (28 atoms, 30 k-points, 6 steps) to 9.9 min (56 atoms, 18 k-points, 10 steps) on 16 vCPUs, summing to 17 min.", "r²SCAN+rVV10 single point, 6 runs (spin-polarised): from 76 s (28 atoms, 56 k-points, cell with vacuum) to 11 min (14 atoms, 720 k-points) on 16 vCPUs, summing to 25 min.", "Together these used 79 vCPU-hours.", "These runs were for 5 cuts of its faces together."]}}